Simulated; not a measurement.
{"formula": "LiMnP3O9", "space_group": "P2_12_12_1", "property": "electric field gradients and quadrupole couplings", "method": {"name": "r²SCAN+U (U = 1.7 eV on Mn)", "program": "dft", "known_error": "In our tests on 74 crystals, none a known magnet or with a U, 83 quadrupole couplings lay typically 10% from the measured ones, but small ones can be far off, and in four salts with nearly degenerate d orbitals Fe's Mössbauer splittings were mostly 1.6 to 3 times too large."}, "notes": ["The gradients are for atoms at rest. Vzz is the tensor's principal value of largest size. A coupling is the size of eQVzz/h, for the isotope's tabulated quadrupole moment Q (Stone, IAEA, INDC(NDS)-0833, 2021). A site's number counts its element's sites in the structure's order.", "The gradients are those of the magnetic state, whose order, uneven filling of the orbitals or slight distortion can give a site a gradient or an asymmetry that the structure's symmetry forbids. Where it makes a site's atoms differ, the largest is given. An NQR line leaves out the hyperfine field of that order, which would split it.", "The remaining notes are on the crystal's structure and ground state.", "In our tests on oxides of divalent Mn or Ni, the gap in r²SCAN with a U was mostly too narrow, by up to 1.8 eV.", "r²SCAN+U can choose the wrong magnetic order, or give one to a crystal that really has none."], "caution": "The crystal's structure or ground state is in some doubt; see the notes after the results.", "structure": {"cell": {"a": 8.455, "b": 8.672, "c": 8.765}, "sites": [["Li", "4a", 0.1527, 0.1359, 0.3847], ["Mn", "4a", 0.1275, 0.8565, 0.1626], ["P", "4a", 0.0274, 0.3224, 0.6815], ["P", "4a", 0.1906, 0.4767, 0.1889], ["P", "4a", 0.1996, 0.8073, 0.5632], ["O", "4a", 0.0392, 0.773, 0.6557], ["O", "4a", 0.091, 0.6073, 0.1342], ["O", "4a", 0.105, 0.8775, 0.9166], ["O", "4a", 0.1284, 0.3812, 0.3179], ["O", "4a", 0.1284, 0.1958, 0.6193], ["O", "4a", 0.1374, 0.4633, 0.734], ["O", "4a", 0.1571, 0.8624, 0.4082], ["O", "4a", 0.1919, 0.0968, 0.1585], ["O", "4a", 0.2306, 0.3641, 0.0483]], "relaxed_in": "r²SCAN+U (U = 1.7 eV on Mn)", "starting_structure": "a calculated one from the Materials Project"}, "values": {"sites": {"Li": {"Vzz_1e21_V_per_m2": 0.107, "asymmetry": 0.65, "isotope": "7Li", "quadrupole_coupling_size_MHz": 0.104, "highest_NQR_line_MHz": 0.055}, "Mn": {"Vzz_1e21_V_per_m2": -0.79, "asymmetry": 0.07, "Vzz_axis": "along a (towards a neighbouring O)", "isotope": "55Mn", "quadrupole_coupling_size_MHz": 6.26, "highest_NQR_line_MHz": 1.88}, "P1": {"Vzz_1e21_V_per_m2": -6.8, "asymmetry": 0.55}, "P2": {"Vzz_1e21_V_per_m2": -6.67, "asymmetry": 0.73}, "P3": {"Vzz_1e21_V_per_m2": -6.93, "asymmetry": 0.62}, "O1": {"Vzz_1e21_V_per_m2": 13.9, "asymmetry": 0.32, "isotope": "17O", "quadrupole_coupling_size_MHz": 8.62, "highest_NQR_line_MHz": 2.54}, "O2": {"Vzz_1e21_V_per_m2": 8.91, "asymmetry": 0.25, "isotope": "17O", "quadrupole_coupling_size_MHz": 5.52, "highest_NQR_line_MHz": 1.64}, "O3": {"Vzz_1e21_V_per_m2": 8.81, "asymmetry": 0.17, "isotope": "17O", "quadrupole_coupling_size_MHz": 5.45, "highest_NQR_line_MHz": 1.63}, "O4": {"Vzz_1e21_V_per_m2": 8.52, "asymmetry": 0.36, "isotope": "17O", "quadrupole_coupling_size_MHz": 5.28, "highest_NQR_line_MHz": 1.54}, "O5": {"Vzz_1e21_V_per_m2": 8.85, "asymmetry": 0.1, "isotope": "17O", "quadrupole_coupling_size_MHz": 5.48, "highest_NQR_line_MHz": 1.64}, "O6": {"Vzz_1e21_V_per_m2": 14.0, "asymmetry": 0.34, "isotope": "17O", "quadrupole_coupling_size_MHz": 8.69, "highest_NQR_line_MHz": 2.55}, "O7": {"Vzz_1e21_V_per_m2": 9.42, "asymmetry": 0.21, "isotope": "17O", "quadrupole_coupling_size_MHz": 5.83, "highest_NQR_line_MHz": 1.73}, "O8": {"Vzz_1e21_V_per_m2": 9.19, "asymmetry": 0.13, "isotope": "17O", "quadrupole_coupling_size_MHz": 5.69, "highest_NQR_line_MHz": 1.7}, "O9": {"Vzz_1e21_V_per_m2": 13.3, "asymmetry": 0.51, "isotope": "17O", "quadrupole_coupling_size_MHz": 8.22, "highest_NQR_line_MHz": 2.36}}}, "ground_state": {"method": "r²SCAN+U", "program": "dft", "energy_above_hull_meV_per_atom": 0, "magnetic_order": "antiferromagnetic", "kind_of_order_is_decided_in_this_method": false}, "notes_on_the_results": {"notes": ["Among the atoms of Mn, Vzz lies along 4 different directions.", "By Löwdin's projections, Mn's d orbitals hold 5.19 electrons, and dxy + dx²−y² − (dxz + dyz)/2 − dz² is −0.01, with z along the axis of Vzz. These counts move charge from anions to cations, so they compare only between sites with like neighbours, and to about 0.03 electron. A positive imbalance makes Vzz more positive, but uneven p orbitals, which aren't counted, often outweigh it.", "The remaining notes are on the crystal's structure and ground state.", "Learned potentials relaxed some other structures of this formula and put them higher, and DFT didn't calculate them, so one may still be lower.", "The magnetic order is undecided, since the lowest states are too close to rank with confidence.", "The gap depends on the order: in r²SCAN+U and on the same k-points, another state, with a net moment of 5.0 μB per formula unit, has a gap that is 0.17 eV narrower."]}, "run_times": {"this_property": ["r²SCAN+U single point with electric field gradients (56 atoms, 54 k-points, spin-polarised): 1.7 min on 16 vCPUs (AMD EPYC).", "r²SCAN+U single point (56 atoms, 54 k-points, spin-polarised): 2.7 min on 16 vCPUs (AMD EPYC).", "Together these used 70 vCPU-minutes."]}}